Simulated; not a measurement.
{"formula": "La2Au3Sn", "space_group": "Pmm2", "property": "optical response and colour of a metal", "method": {"name": "r²SCAN", "program": "dft", "known_error": "In our tests on 21 metals, its reflectance near 633 nm missed the measured one by 4 percentage points in the median, but by 19 to 28 in copper, TiN and AuAl₂, and in an earlier test by 38 in VN."}, "notes": ["The spectrum is that of independent particles, without local fields or spin–orbit coupling. The free electrons' damping isn't calculated, but taken as 0.1 eV. The transitions between bands are smeared by 0.1 eV, and their lifetimes, which would smooth peaks and dips, are left out.", "A reflectance is a flat surface's at normal incidence, and the colour is that of its mirror reflection in daylight. They and ε are means over polarisations. The film is free-standing and has that mean ε, and the sunlight is AM1.5G. The sphere is far smaller than the wavelength, and a value for a range is a mean over photon energy.", "r²SCAN puts the filled d bands of Au too high, so any transitions from them begin too low, in a true metal by some tenths of an eV. r²SCAN misplaces the f levels of La, so the transitions from or to them are unreliable.", "The lowest plasmon is taken as the first energy at which ε₁ rises through zero with an ε₂ under 2, or under 5 if that zero is sharp. The strongest peak of energy loss can lie far higher. Over 8 eV ε₁ often grazes zero, so the plasmon can be many eV wide, and another zero could have counted. Its energy hasn't been tested against measurement."], "structure": {"cell": {"a": 3.78, "b": 4.712, "c": 8.481}, "sites": [["La", "1a", 0, 0, 0], ["La", "1b", 0, 0.5, 0.4644], ["Au", "1c", 0.5, 0, 0.3172], ["Au", "1c", 0.5, 0, 0.6444], ["Au", "1d", 0.5, 0.5, 0.1412], ["Sn", "1d", 0.5, 0.5, 0.8087]], "relaxed_in": "r²SCAN", "starting_structure": "a calculated one from the Alexandria database"}, "values": {"unscreened_plasma_energy_of_free_electrons_eV": 3.44, "least_unscreened_plasma_energy_over_polarisations_eV": 2.62, "polarisation_of_plasmon_and_onset": "along a", "lowest_plasmon_eV": 11.27, "interband_onset_eV": null, "reflectance_percent": {"450 nm": 43, "550 nm": 47, "633 nm": 49, "650 nm": 49}, "permittivity_at_633_nm": {"ε1": -0.54, "ε2": 15}, "interband_ε2": {"0.5 eV": 66, "0.75 eV": 41, "1 eV": 28, "1.25 eV": 23, "1.5 eV": 18, "2 eV": 15, "3 eV": 9.3, "5 eV": 7.1}, "plasmonic_quality_−ε1/ε2_at_633_nm": 0.04, "colour_CIELAB": {"L*": 74, "a*": 0, "b*": 4, "C*": 4}, "sunlight_absorbed_by_an_opaque_piece_percent": 44, "daylight_through_a_10_nm_film_percent": 33, "width_of_hyperbolic_range_eV": 0.0, "absorption_of_a_small_sphere_in_water_um2_per_um3": {"400 to 700 nm": 21, "700 to 1350 nm": 7.2}, "mean_interband_ε2_from_800_to_2500_nm": 32}, "ground_state": {"method": "r²SCAN", "program": "dft", "energy_above_hull_meV_per_atom": 17, "magnetic_order": "none"}, "notes_on_the_results": {"notes": ["The free electrons' plasma energy is 3.44 eV (4.2 along a, 3.3 along b and 2.6 along c). The plasmon is given for light polarised along a, where the crystal conducts best. That polarisation's ε₁ first rises through zero at 2.03 eV, but with an ε₂ of 8.1 that is too damped to count as a plasmon. The lowest zero that is sharp, or has little loss, is the plasmon at 11.27 eV.", "For light polarised along a, the ε₂ of the transitions between bands is already over 1 at 0.3 eV, the lowest energy that is looked at, so no onset is given. A clear window, in which it stays under 1 just above the plasmon, is looked for only where the plasmon lies under 5 eV.", "At 633 nm, by axis, ε is −1.1 + 8.2i along a, −1.6 + 19i along b and 1.1 + 17i along c. Depending on the polarisation, it reflects 42% along a, 54% along b and 50% along c, a contrast of 13 points by the unrounded values.", "The absorption of a small sphere of it in water has no strong, clear peak between 0.5 and 5 eV, but rises to 69 μm² per μm³ by 5 eV. The sphere's plasmon needs ε₁ near −3.5 and a small ε₂.", "From 1.84 eV to 3.20 eV, ε₁ is negative for one polarisation and positive for another, and that is the widest of several such stretches. But to count as hyperbolic it has to be larger in size than ε₂ in both, and no such range is 0.05 eV wide. Within that stretch it comes nearest at 2.44 eV, where ε is 2.1 + 9.2i along a, −3.3 + 13i along b and −0.03 + 13i along c."]}, "run_times": {"this_property": ["r²SCAN single point with independent-particle optics (6 atoms, 392 k-points, 196-point k-mesh for the optics, 115 bands, k·p interpolation between the k-points): 95 s on 4 vCPUs (AMD EPYC)."]}}